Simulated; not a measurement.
{"formula": "Hg3GeS2F6", "space_group": "P-3m1", "property": "refractive index and optical absorption", "method": {"name": "r²SCAN+rVV10 by independent particles, moved to HSE06's gap, without excitons, local fields, phonons or spin–orbit coupling", "program": "dft", "known_error": "In our tests on 54 crystals with direct gaps over 1.2 eV, it missed the refractive index measured below the gap by 3% on average, while Abbe numbers were about a quarter too high, and absorption near the edge was often only half the measured."}, "notes": ["Local fields would lower the index and the absorption most for light polarised perpendicular to its layers. In our tests on four layered semiconductors, that index less the one within the layers was 0.2 to 0.6 too high, so a large birefringence may be half the real one, and a small one many times too small or of the wrong sign.", "Coordinates of k are in the reciprocal axes of the conventional cell.", "The remaining notes are on the crystal's structure and ground state.", "The gap of a halide in r²SCAN+rVV10 is typically 25 to 35% too narrow, by our tests."], "caution": "The crystal's structure or ground state is in some doubt; see the notes after the results.", "values": {"refractive_index_at_long_wavelengths": 1.97, "electronic_permittivity": 3.89, "refractive_index_at_589_nm": 2.03, "refractive_index_at_589_nm_by_polarisation": {"across c": 2.11, "along c": 1.88}, "birefringence_at_long_wavelengths": 0.203, "birefringence_at_589_nm": 0.229, "abbe_number": 22, "onset_of_direct_absorption_at_1_per_μm_eV": 4.56, "onset_above_band_gap_eV": 0.35, "onset_of_direct_absorption_at_10_per_μm_eV": 4.91, "direct_absorption_at_589_nm_per_μm": 0, "efficiency_of_an_ideal_solar_cell_0.5_μm_thick_by_direct_absorption_percent": 0.0}, "structure": {"cell": {"a": 7.416, "c": 4.49}, "sites": [["Hg", "3e", 0.5, 0, 0], ["Ge", "1b", 0, 0, 0.5], ["S", "2d", "1/3", "2/3", 0.2223], ["F", "6i", 0.1158, 0.8842, 0.2736]], "relaxed_in": "r²SCAN+rVV10", "starting_structure": "a calculated one, made by putting other elements into a structure from the Materials Project or the Crystallography Open Database and relaxing it with the learned potential PET-OMat"}, "ground_state": {"method": "r²SCAN+rVV10", "program": "dft", "energy_above_hull_meV_per_atom": 55, "magnetic_order": "none"}, "notes_on_the_results": {"notes": ["Every transition is moved up by 0.82 eV, which makes the least direct gap 4.56 eV, as in HSE06. The band gap in HSE06 is 4.21 eV, and without phonons nothing is absorbed between the two.", "The transition across r²SCAN+rVV10's least direct gap, at a point near k = (0.07, 0.07, 0), is allowed: its Kane energy 2|p|²/m is 1.21 eV, as a mean over polarisations (1.8 across c and 0.00 along c).", "The polarisations' onsets lie close together: their spread, from where one reaches 1 per μm to where all do, is 0.07 eV.", "Up to 12 eV, the mean ε₂, smoothed by 0.1 eV, has peaks of 7.8 at 5.7 eV, 4.0 at 8.1 eV and 2.3 at 10.2 eV.", "The onsets share the error of HSE06's gap. In our tests on crystals other than halides to which it gave 4 to 6 eV, HSE06 missed 14 measured band gaps by 0.4 eV on average, nearly always too narrow, and 28 edges of absorption by as much, either way.", "The remaining notes are on the crystal's structure and ground state.", "The crystal lies 55 meV per atom above another structure of this formula, one from Alexandria in space group C2/m."]}, "run_times": {"this_property": ["HSE06 single point with band energies (12 atoms, 36 k-points, bands at 4 k-points): 24 s on 16 vCPUs (Intel Xeon Platinum 8375C).", "r²SCAN+rVV10 single point with independent-particle optics (12 atoms, 112 k-points, 107 bands, k·p interpolation between the k-points): 56 s on 4 vCPUs (Intel Xeon).", "r²SCAN+rVV10 single point with independent-particle optics (12 atoms, 112 k-points, 1 k-point for the optics, 24 empty bands): 39 s on 4 vCPUs (Intel Xeon).", "Together these used 13 vCPU-minutes."]}}